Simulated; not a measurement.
{"material": "amorphous SiO₂/largely crystalline HfO₂ with an oxide layer of 75% Ag and 25% Ti", "family": "dipole layers between amorphous silica and largely crystalline hafnia", "design": {"dopant": "Ag", "codopant": "Ti", "share": 25}, "added_cations_1e14_per_cm2": {"Ag": 5.44, "Ti": 1.81}, "method": "Learned potentials made this structure. NEP89 quenched the two films, and PET-MAD relaxed them, and then, with every mass set to 25 u, melted the middle of the stack at 5000 K, held it at 3200 K for 4.5 ps, cooled it to 1400 K in 9 ps and then to 100 K, and relaxed it. r²SCAN at 500 eV (PAW, Γ point, dipole correction) then relaxed it for up to 12 steps, towards 0.12 eV/Å. Atoms tagged 0 stayed where the potentials put them, and those tagged 2 moved as one body. The undoped stacks' and crystalline oxides' values were calculated beforehand in the DFT code, with the same PAW files. A threshold shift is the vacuum step of a blank, which is the same stack with a layer of HfO₂, less this stack's.", "check_against_measurements": "This method missed its check: for six elements, differences between mean shifts were 0.32 V off, where 0.25 was allowed and predicting no change gives 0.44. That supports a large change's direction, and not its size. The other quantities are unchecked. No measured shift was compared for Ag. Measured with Ti alone, in other stacks: about +0.25 V for 1 nm of its oxide (Maeng et al., Applied Physics Letters 96, 082905, 2010).", "limits": "There is no silicon channel, gate metal or fixed charge, and the layer was put at the interface by hand. The potentials have no explicit long-range electrostatics. PET-MAD's energies favour large dipoles more than r²SCAN's do, so it probably exaggerates differences between layers. The slab's free faces can set its gap. The melt's height is fixed by an assumed volume for each oxide, which the added thickness mostly repeats.", "note": "This is one small glass. Its step scatters from glass to glass by 0.6 to 1.2 V, depending on the layer, so only the mean of many is a prediction. A state's shares are as the DFT code divides it among the atoms, and another division would give other shares.", "zero_of_the_shifts": "The blank only adds HfO₂ to HfO₂, which should shift nothing, yet its vacuum step lies 0.26 ± 0.05 V from that of the stack with no layer, for an unknown cause. So the zero of these shifts is unsure by about that much, and those from the blank were mostly more negative than the measured ones.", "threshold_shift_of_all_cells_V": {"mean": -0.882, "standard_error": 0.079, "cells": 122, "mean_from_the_stack_with_no_layer": -0.603}, "r2SCAN": {"vacuum_step_hafnia_less_silica_eV": -0.526, "slab_gap_eV": 2.557, "highest_filled_state_shares": {"O": 0.42, "Si": 0.02, "Hf": 0.01, "Ag": 0.55, "Ti": 0.0}, "lowest_empty_state_shares": {"O": 0.39, "Si": 0.06, "Hf": 0.02, "Ag": 0.41, "Ti": 0.12}, "threshold_shift_V": -0.021, "largest_force_left_eV_per_angstrom": 0.09, "dopants": {"Ag": {"effective_coordination_number": 2.65, "oxygen_bond_angstrom": 2.28, "share_of_its_oxygens_on_Si": 0.71, "share_of_its_oxygens_on_Hf": 0.36}, "Ti": {"effective_coordination_number": 5.2, "oxygen_bond_angstrom": 1.934, "share_of_its_oxygens_on_Si": 0.22, "share_of_its_oxygens_on_Hf": 0.67}}, "Si_O_Si_bridges": 42, "oxygens_on_one_Si": 12, "O_O_bonds": 0}, "structure_from_the_learned_potentials": {"cell_angstrom": [10.5, 10.5, 29.0], "elements": "O O Si Si O O O O O Si O O O Si Si Si O O Si O Si O O Si O Si O Si O O O O O O O Si Si O Si O Si Si Si O O O Si Si O Si O O O O Si O O Si O O O O O O Si O O O O O Si O Hf O O O O Hf Hf Hf O O O O O Hf O Hf O Hf O O O O Hf Hf O O Hf O O O Hf Hf Hf O O O O Hf O O Hf O O Hf Hf O O O O O O O O Hf O Hf O O O O Hf O O O Hf Hf O Hf O O Hf O Ag O O O Ag O O Ti Ti O O Ag Ag Ag Ag", "tags": "010111000101001111101011001110110110000000100001010000011011101101010011221212221111212121112222121211121222112221121122122111121112122122211212111111111111111", "positions_angstrom": [[4.548, 9.423, 6.499], [9.986, 3.557, 9.493], [1.286, 8.733, 9.108], [0.97, 2.912, 9.737], [9.842, 1.363, 14.886], [3.605, 1.176, 10.881], [8.358, 1.677, 8.669], [8.595, 7.397, 7.962], [8.01, 4.345, 7.774], [3.575, 5.038, 9.944], [7.079, 8.586, 6.009], [1.154, 1.974, 11.097], [4.397, 6.359, 8.886], [4.321, 5.8, 7.389], [2.711, 6.621, 17.679], [2.824, 0.708, 14.121], [8.95, 8.612, 10.443], [0.099, 5.842, 12.396], [0.702, 7.132, 13.25], [0.946, 1.65, 8.651], [9.341, 7.359, 9.427], [2.76, 8.645, 8.42], [5.966, 1.437, 9.944], [3.386, 3.584, 14.618], [8.089, 6.135, 5.783], [7.242, 4.876, 6.43], [8.235, 9.788, 12.897], [4.486, 2.157, 9.93], [2.562, 3.736, 15.986], [6.336, 0.711, 5.527], [4.954, 6.694, 13.267], [3.405, 5.897, 11.26], [6.229, 2.314, 7.566], [8.288, 7.117, 12.497], [3.089, 4.814, 13.616], [0.662, 1.818, 7.04], [0.393, 9.435, 6.433], [3.767, 2.085, 8.501], [6.037, 2.273, 5.969], [2.039, 2.406, 6.464], [8.977, 3.139, 8.238], [6.831, 1.205, 8.567], [2.088, 0.578, 11.212], [0.237, 0.528, 6.134], [6.647, 10.227, 7.946], [4.456, 2.57, 5.828], [3.451, 2.866, 7.083], [8.957, 8.582, 12.114], [1.895, 8.942, 5.991], [3.494, 6.195, 12.875], [9.952, 2.892, 6.955], [6.951, 3.549, 5.457], [3.434, 4.455, 7.366], [9.718, 8.455, 5.84], [8.378, 7.651, 6.375], [4.618, 3.767, 10.248], [2.126, 4.125, 9.7], [3.227, 8.516, 6.846], [2.205, 0.079, 12.733], [2.3, 7.269, 13.104], [1.857, 0.271, 15.335], [3.613, 6.975, 6.519], [2.688, 2.315, 13.821], [8.357, 4.404, 12.319], [6.135, 9.835, 6.448], [8.947, 6.015, 10.24], [0.512, 7.299, 9.284], [0.014, 8.457, 12.586], [0.296, 9.447, 8.046], [5.799, 5.492, 6.823], [9.039, 5.771, 11.86], [1.552, 9.804, 10.342], [1.415, 0.069, 22.013], [5.25, 8.824, 21.534], [8.136, 7.07, 16.165], [0.046, 0.073, 23.486], [0.781, 7.119, 19.982], [9.252, 1.819, 23.113], [1.414, 7.069, 22.012], [9.252, 8.818, 23.116], [9.344, 3.37, 19.176], [6.435, 3.706, 19.878], [3.276, 5.13, 18.121], [9.609, 9.49, 15.544], [5.295, 7.072, 23.492], [7.296, 7.074, 17.999], [8.106, 0.069, 23.542], [0.092, 5.287, 19.348], [2.526, 1.819, 21.73], [10.059, 7.76, 16.403], [7.133, 1.587, 14.101], [1.283, 3.626, 19.655], [0.047, 7.072, 23.487], [8.106, 3.57, 23.54], [3.999, 8.818, 23.117], [6.663, 7.07, 22.018], [3.982, 3.32, 19.568], [10.499, 5.325, 21.529], [5.163, 1.668, 19.357], [7.774, 1.82, 21.73], [3.984, 0.078, 19.255], [8.759, 5.688, 18.559], [4.893, 5.204, 19.447], [1.414, 3.57, 22.012], [4.895, 8.87, 19.457], [8.106, 7.068, 23.543], [5.295, 0.071, 23.491], [7.775, 5.32, 21.729], [0.708, 9.204, 17.465], [6.097, 1.961, 15.906], [7.777, 8.819, 21.73], [5.295, 3.571, 23.492], [3.998, 5.319, 23.118], [7.474, 3.386, 16.29], [9.182, 0.056, 19.755], [3.999, 1.818, 23.119], [7.775, 10.395, 18.228], [6.22, 7.023, 19.882], [10.5, 8.824, 21.53], [5.248, 5.324, 21.535], [4.364, 0.311, 14.465], [0.046, 3.571, 23.485], [2.854, 3.57, 23.54], [6.224, 8.829, 17.918], [1.231, 0.082, 19.927], [7.653, 3.818, 18.239], [3.572, 7.359, 18.974], [6.664, 0.068, 22.019], [6.469, 10.486, 19.899], [6.17, 5.333, 17.881], [8.862, 8.426, 18.326], [2.854, 0.069, 23.541], [2.766, 3.089, 17.837], [10.499, 1.824, 21.528], [2.528, 8.82, 21.726], [3.202, 7.208, 16.318], [9.251, 5.319, 23.114], [6.663, 3.57, 22.018], [5.248, 1.825, 21.534], [10.49, 1.676, 19.279], [4.455, 2.07, 17.333], [2.853, 7.069, 23.54], [0.065, 9.024, 19.44], [2.527, 5.32, 21.728], [6.193, 4.875, 12.786], [9.457, 0.97, 17.56], [4.958, 3.276, 14.802], [1.029, 6.3, 17.669], [5.773, 0.529, 12.591], [1.294, 1.717, 17.674], [0.296, 6.964, 14.789], [0.317, 0.362, 16.347], [8.375, 0.31, 14.575], [7.251, 0.171, 16.141], [6.846, 1.797, 18.134], [6.529, 7.0, 14.72], [0.254, 2.788, 13.388], [8.277, 3.973, 14.409], [4.032, 8.903, 15.477]]}, "structure_after_r2SCAN": {"cell_angstrom": [10.5, 10.5, 29.0], "elements": "O O Si Si O O O O O Si O O O Si Si Si O O Si O Si O O Si O Si O Si O O O O O O O Si Si O Si O Si Si Si O O O Si Si O Si O O O O Si O O Si O O O O O O Si O O O O O Si O Hf O O O O Hf Hf Hf O O O O O Hf O Hf O Hf O O O O Hf Hf O O Hf O O O Hf Hf Hf O O O O Hf O O Hf O O Hf Hf O O O O O O O O Hf O Hf O O O O Hf O O O Hf Hf O Hf O O Hf O Ag O O O Ag O O Ti Ti O O Ag Ag Ag Ag", "tags": "010111000101001111101011001110110110000000100001010000011011101101010011221212221111212121112222121211121222112221121122122111121112122122211212111111111111111", "positions_angstrom": [[4.548, 9.423, 6.499], [9.971, 3.548, 9.494], [1.286, 8.733, 9.108], [0.951, 2.903, 9.737], [9.462, 1.36, 14.672], [3.59, 1.182, 10.87], [8.358, 1.677, 8.669], [8.595, 7.397, 7.962], [8.01, 4.345, 7.774], [3.512, 5.049, 9.903], [7.079, 8.586, 6.009], [1.128, 1.958, 11.081], [4.397, 6.359, 8.886], [4.321, 5.8, 7.389], [2.202, 6.638, 17.445], [2.567, 0.754, 14.11], [8.866, 8.615, 10.351], [-0.079, 5.896, 12.304], [0.479, 7.195, 13.159], [0.946, 1.65, 8.651], [9.33, 7.346, 9.413], [2.76, 8.645, 8.42], [5.954, 1.47, 9.927], [3.006, 3.653, 14.442], [8.089, 6.135, 5.783], [7.242, 4.876, 6.43], [7.917, 9.801, 12.684], [4.474, 2.178, 9.934], [2.118, 3.824, 15.764], [6.336, 0.711, 5.527], [4.702, 6.661, 13.108], [3.173, 5.984, 11.121], [6.229, 2.314, 7.566], [8.089, 7.127, 12.374], [2.727, 4.848, 13.396], [0.662, 1.818, 7.04], [0.393, 9.435, 6.433], [3.767, 2.085, 8.501], [6.037, 2.273, 5.969], [2.039, 2.406, 6.464], [8.977, 3.139, 8.238], [6.831, 1.205, 8.567], [2.064, 0.579, 11.194], [0.237, 0.528, 6.134], [6.647, 10.227, 7.946], [4.456, 2.57, 5.828], [3.451, 2.866, 7.083], [8.743, 8.6, 12.008], [1.895, 8.942, 5.991], [3.217, 6.245, 12.74], [9.952, 2.892, 6.955], [6.951, 3.549, 5.457], [3.434, 4.455, 7.366], [9.718, 8.455, 5.84], [8.378, 7.651, 6.375], [4.566, 3.795, 10.275], [2.098, 4.1, 9.641], [3.227, 8.516, 6.846], [2.213, 0.019, 12.688], [2.074, 7.359, 12.995], [1.494, 0.273, 15.199], [3.613, 6.975, 6.519], [2.344, 2.328, 13.705], [8.178, 4.414, 12.241], [6.135, 9.835, 6.448], [8.869, 5.997, 10.167], [0.512, 7.299, 9.284], [-0.219, 8.536, 12.542], [0.296, 9.447, 8.046], [5.799, 5.492, 6.823], [8.864, 5.778, 11.791], [1.544, 9.806, 10.323], [0.858, 0.06, 21.754], [4.693, 8.815, 21.275], [7.719, 7.029, 15.938], [-0.511, 0.064, 23.227], [0.247, 7.112, 19.727], [8.695, 1.81, 22.855], [0.857, 7.06, 21.753], [8.695, 8.809, 22.857], [8.83, 3.36, 18.911], [5.91, 3.68, 19.611], [2.776, 5.158, 17.908], [9.194, 9.481, 15.312], [4.738, 7.063, 23.233], [6.797, 7.058, 17.741], [7.55, 0.06, 23.283], [-0.435, 5.277, 19.102], [1.97, 1.81, 21.471], [9.621, 7.758, 16.198], [6.726, 1.583, 13.872], [0.758, 3.625, 19.41], [-0.51, 7.063, 23.228], [7.549, 3.561, 23.282], [3.442, 8.809, 22.858], [6.106, 7.061, 21.76], [3.454, 3.312, 19.327], [9.942, 5.316, 21.27], [4.639, 1.661, 19.092], [7.218, 1.811, 21.471], [3.469, 0.069, 18.963], [8.241, 5.677, 18.321], [4.403, 5.186, 19.191], [0.857, 3.561, 21.754], [4.384, 8.874, 19.193], [7.549, 7.06, 23.284], [4.738, 0.062, 23.232], [7.218, 5.312, 21.47], [0.248, 9.194, 17.258], [5.596, 1.882, 15.666], [7.22, 8.81, 21.471], [4.738, 3.562, 23.234], [3.442, 5.31, 22.86], [7.042, 3.321, 16.054], [8.65, 0.064, 19.509], [3.442, 1.809, 22.86], [7.274, 10.378, 17.98], [5.698, 7.013, 19.613], [9.943, 8.815, 21.271], [4.692, 5.315, 21.276], [4.106, 0.49, 14.594], [-0.511, 3.562, 23.226], [2.297, 3.561, 23.282], [5.727, 8.818, 17.648], [0.698, 0.081, 19.674], [7.145, 3.807, 17.975], [3.028, 7.405, 18.729], [6.107, 0.06, 21.76], [5.938, 10.47, 19.642], [5.671, 5.321, 17.61], [8.362, 8.419, 18.08], [2.298, 0.06, 23.282], [2.26, 3.121, 17.607], [9.942, 1.815, 21.269], [1.971, 8.811, 21.467], [2.712, 7.236, 16.091], [8.694, 5.31, 22.856], [6.106, 3.561, 21.76], [4.691, 1.816, 21.276], [9.977, 1.674, 19.026], [3.943, 2.106, 17.094], [2.296, 7.06, 23.281], [-0.461, 9.019, 19.201], [1.97, 5.311, 21.469], [5.87, 4.676, 12.746], [8.989, 0.93, 17.31], [4.583, 3.373, 14.62], [0.527, 6.297, 17.427], [5.443, 0.326, 12.481], [0.793, 1.741, 17.428], [0.012, 6.98, 14.669], [-0.103, 0.349, 16.149], [7.986, 0.331, 14.363], [6.825, 0.142, 15.893], [6.32, 1.763, 17.86], [6.175, 6.959, 14.53], [-0.033, 2.896, 13.36], [7.984, 3.948, 14.296], [3.764, 8.924, 15.457]]}, "run_times": ["melt and quench of 2 cells with the learned potential PET-MAD, 64 runs (159 atoms): 2,038 to 5,096 s each on 4 vCPUs (AMD EPYC, Intel Xeon).", "r²SCAN relaxation, 122 runs (159 atoms): 91 to 1,051 s each on 16 vCPUs (AMD EPYC, Intel Xeon).", "HSE06 single point, 4 runs (159 atoms): 439 to 852 s each on 16 vCPUs (AMD EPYC, Intel Xeon)."]}